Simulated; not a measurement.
{"formula": "Ba2Au4InAl3", "space_group": "P-4m2", "property": "plasma frequency and Fermi velocity", "method": {"name": "r²SCAN", "program": "The DFT code and BoltzTraP2 26.3.1", "known_error": "In our tests on 28 metals, its plasma frequencies missed the measured ones by 13% in the median and were mostly too high, most of all in the magnets Fe and FeSn, at 1.7 and 2.6 times the measured."}, "notes": ["BoltzTraP2 interpolated the bands from 594 irreducible k-points. The sums over the Fermi surface are at 300 K, without spin–orbit coupling. The plasma frequency is Drude's, unscreened. All electrons are taken to have one mean free path λ, which isn't calculated. Correlations that make electrons heavier are left out."], "values": {"plasma_frequency_eV": 4.4, "rms_fermi_velocity_1e5_m_per_s": 5.6, "resistivity_times_mean_free_path_1e-16_ohm_m2": 15.8, "lowest_plasma_frequency_eV": 3.45, "highest_plasma_frequency_eV": 4.81, "resistivity_times_mean_free_path_along_best_axis_1e-16_ohm_m2": 12.7, "resistivity_times_mean_free_path_along_worst_axis_1e-16_ohm_m2": 30.8}, "structure": {"cell": {"a": 4.728, "c": 10.551}, "sites": [["Ba", "2g", 0, 0.5, 0.2451], ["Au", "1a", 0, 0, 0], ["Au", "1b", 0.5, 0.5, 0], ["Au", "2g", 0, 0.5, 0.6396], ["In", "1c", 0.5, 0.5, 0.5], ["Al", "1d", 0, 0, 0.5], ["Al", "2g", 0, 0.5, 0.8874]], "relaxed_in": "r²SCAN", "starting_structure": "a calculated one from the Alexandria database"}, "ground_state": {"method": "r²SCAN", "program": "dft", "energy_above_hull_meV_per_atom": 62, "magnetic_order": "none"}, "notes_on_the_results": {"notes": ["The plasma frequency is 4.81 eV in the ab plane and 3.45 along c, with a root mean square of 4.40. On their own k-mesh, these sums have 0.56 states per eV and atom at the Fermi level.", "The resistivity times λ is 12.7 × 10⁻¹⁶ Ω m² in the ab plane and 30.8 along c, with a harmonic mean of 15.8."]}, "run_times": {"this_property": ["r²SCAN single point with band energies (10 atoms, 196 k-points, bands at 40 k-points): 28 s on 4 vCPUs (AMD EPYC).", "r²SCAN single point with band energies, 6 runs (10 atoms, 196 k-points): from 14 s (bands at 105 k-points) to 28 s (bands at 594 k-points) on 16 vCPUs (AMD EPYC), summing to 2.1 min.", "BoltzTraP2, band interpolation and Boltzmann transport, 4 runs (10 atoms, 8 bands): from 7 s (40 irreducible k-points) to 11 s (594 irreducible k-points) on 4 vCPUs (AMD EPYC), summing to 34 s.", "Together these used 39 vCPU-minutes."]}}